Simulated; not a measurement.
{"property": "how strain changes a hop's barrier", "host": "fcc Au", "formula": "Au", "defect": "Pt on a site of Au paired with a vacancy of Au", "symbol": "Pt_Au–v_Au", "method": "Plane-wave PAW DFT, in a supercell of 108 sites with 4×4×4 k-points, Methfessel–Paxton smearing of 0.2 eV and the defect's own symmetry, at 0 K and without vibrations, dispersion or spin–orbit coupling. The starts are the lowest form and the highest saddle of the lowest path for long-range travel that a search with elastic bands had found in r²SCAN, without strain and with an older build. That path keeps the vacancy within 4.2 Å of the guest. PBEsol relaxed the atoms to 0.005 eV/Å without strain, and to 0.01 at each strain of the series. The saddle, to twice those forces, came from a minimum-mode search on 2×2×2 k-points that tested its curvature and order once but not its ends, and was mostly followed by relaxations across that mode and our own Newton steps along it. r²SCAN and RPBE each moved the atoms again, without strain. Each method has its own lattice and elastic constants, and its cutoff's middle is 390 eV in PBEsol, 570 eV in r²SCAN and 390 eV in RPBE. Each relaxed cell was searched for lower electronic states of that symmetry. A strained one starts from the unstrained structure and magnetic order, so another form may come lower under strain. Dipoles come from the stress less the perfect supercell's, averaged over the defect's own symmetry.", "known_error": "This kind missed its check against measurements. The main methods missed five measured migration volumes, all small and four of them in metals, by 93% of their mean size on average, and one in its sign. PBEsol came within 15% on average of ten activation volumes of diffusion in Cu, Ag, Au and Al, but those are mostly the vacancy's formation. Five interstitials' anisotropies at rest in bcc metals came within 4% on average, though four were measured only as one range. No compound or saddle's anisotropy was checked. The k-mesh suits the barrier and the migration volume, in which its error mostly cancels, but is coarse for each state's own relaxation volume and dipole. ", "definitions": "Strain and stress are positive in tension. The conventional cell's a lies along x and its b in the plane of x and y, and tensors are listed as xx, yy, zz, yz, xz and xy. The elastic dipole is minus the formation energy's slope in the strain, with the atoms' chemical potentials fixed. The relaxation volume is that energy's slope in the pressure, where 1 Å³ is 6.24 meV/GPa. It's the crystal's change of volume at a fixed number of sites. An atom's listed neighbours are only its nearest, and may leave out bonds that are over about a tenth longer. So these volumes and the series leave out the new site that a vacancy's atom may take elsewhere, which its formation volume and enthalpy would include. The barrier is the saddle's energy over the lowest form's, which needn't lie beside it, and leaves out the defect's formation. The migration dipole is the saddle's less the mean over the lowest form's orientations, and a positive migration volume means that pressure raises the barrier. Under biaxial strain the crystal is a film on the named plane with a free face, and under uniaxial stress a bar along the named direction with free sides, both by linear elasticity. Slopes are for the printed orientation under each equivalent plane or direction. The series takes at each sign the one that lowers the energy most, as if the defect could turn, and does so for the form and the saddle separately, so it gives the easiest copy of this hop, which needn't be enough for long-range travel. The barrier's slopes hold only while a strain splits the lowest form's orientations by less than kT.", "notes": ["Another form lay within 0.15 eV of the lowest, and could fall below it under strain."], "host_crystal": {"space_group": "Fm-3m", "a_b_c_Å": {"PBEsol": [4.083, 4.083, 4.083], "r²SCAN": [4.124, 4.124, 4.124], "RPBE": [4.198, 4.198, 4.198]}, "volume_per_atom_Å3": {"PBEsol": 17.01, "r²SCAN": 17.54, "RPBE": 18.5}, "bulk_modulus_GPa": {"PBEsol": 175, "r²SCAN": 154, "RPBE": 121}, "elastic_constants_in_PBEsol_GPa": {"C11": 193, "C12": 166, "C44": 34}}, "lowest_form": {"structure_in_PBEsol": {"point_group_within_0.04_Å": "4mm", "in_words": "One Pt has 12 Au at 2.85 to 2.88 Å, and lies on a site of Au, which in the perfect crystal has 12 neighbours at a mean 2.89 Å. A site of Au, which in the perfect crystal has 12 neighbours at a mean 2.89 Å, is empty, with 12 Au at 2.83 Å from its middle.", "nearest_atoms_Å": ["Pt 2.03 0.00 0.00", "Au -2.02 2.00 2.00", "Au -2.02 -2.00 2.00", "Au -2.02 2.00 -2.00", "Au -2.02 -2.00 -2.00", "Au -0.01 1.99 0.00", "Au -0.01 0.00 1.99", "Au -4.03 2.00 0.00", "Au -4.03 0.00 2.00", "Au -0.01 -1.99 0.00", "Au -0.01 0.00 -1.99", "Au -4.03 -2.00 0.00", "Au -4.03 0.00 -2.00", "Au 2.04 2.02 2.02", "Au 2.04 -2.02 2.02", "Au 2.04 2.02 -2.02", "Au 2.04 -2.02 -2.02", "Au 4.08 2.02 0.00", "Au 4.08 0.00 2.02", "Au 4.08 -2.02 0.00"]}, "Bader_charges_and_volumes_in_PBEsol": "Pt -0.09 e and 16.9 Å³", "elastic_dipole_eV": {"PBEsol": [-9.9, -9.7, -9.7, 0.0, 0.0, 0.0], "r²SCAN": [-10.5, -10.1, -10.1, 0.0, 0.0, 0.0], "RPBE": [-8.5, -8.2, -8.2, 0.0, 0.0, 0.0]}, "relaxation_volume_Å3": {"PBEsol": -8.9, "r²SCAN": -10.6, "RPBE": -11.0}}, "saddle": {"structure_in_PBEsol": {"point_group_within_0.04_Å": "mmm", "in_words": "One Pt lies between the sites, with 4 Au at 2.65 Å. A site of Au, which in the perfect crystal has 12 neighbours at a mean 2.89 Å, is empty, with 7 Au at 2.66 to 2.85 Å and 4 Au at 3.02 Å from its middle. A second has the same distances.", "nearest_atoms_Å": ["Pt 0.00 0.00 0.00", "Au 1.03 -1.03 2.21", "Au -1.03 1.03 2.21", "Au 1.03 -1.03 -2.21", "Au -1.03 1.03 -2.21", "Au -2.87 0.89 0.00", "Au -0.89 2.87 0.00", "Au 2.87 -0.89 0.00", "Au 0.89 -2.87 0.00", "Au 3.00 3.00 0.00", "Au -3.00 -3.00 0.00", "Au -3.02 -1.02 2.04", "Au 1.02 3.02 2.04", "Au 3.02 1.02 2.04", "Au -1.02 -3.02 2.04", "Au -3.02 -1.02 -2.04", "Au 1.02 3.02 -2.04", "Au 3.02 1.02 -2.04", "Au -1.02 -3.02 -2.04"]}, "Bader_charges_and_volumes_in_PBEsol": "Pt -0.09 e and 20.4 Å³", "elastic_dipole_eV": {"PBEsol": [-8.7, -8.7, -2.2, 0.0, 0.0, 0.6], "r²SCAN": [-9.1, -9.1, -3.2, 0.0, 0.0, 0.6], "RPBE": [-7.1, -7.1, -1.8, 0.0, 0.0, 0.5]}, "relaxation_volume_Å3": {"PBEsol": -6.0, "r²SCAN": -7.4, "RPBE": -7.1}}, "hop": {"largest_moves_between_its_ends": "Pt by (2.1, 2.1, 0.0) Å", "barrier_eV": {"PBEsol": 1.22, "r²SCAN": 1.07, "RPBE": 1.01}, "migration_dipole_eV": {"PBEsol": [1.0, 1.0, 7.6, 0.0, 0.0, 0.6], "r²SCAN": [1.1, 1.1, 7.1, 0.0, 0.0, 0.6], "RPBE": [1.2, 1.2, 6.5, 0.0, 0.0, 0.5]}, "migration_volume_Å3": {"PBEsol": 2.9, "r²SCAN": 3.2, "RPBE": 4.0}, "slopes_of_the_barrier": {"meV_per_%_of_biaxial_strain": {"(1 1 1), (1 1 -1)": {"PBEsol": -11, "r²SCAN": -8, "RPBE": -9}, "(1 -1 -1), (1 -1 1)": {"PBEsol": -29, "r²SCAN": -26, "RPBE": -26}}, "meV_per_%_of_strain_under_uniaxial_stress": {"[1 0 0], [0 1 0]": {"PBEsol": 30, "r²SCAN": 27, "RPBE": 24}, "[0 0 1]": {"PBEsol": -66, "r²SCAN": -60, "RPBE": -54}}}, "classical_rates_with_an_assumed_prefactor_of_1e13_per_s": {"at_400_°C": {"log10_of_hops_per_s": {"PBEsol": 3.9, "r²SCAN": 5.0, "RPBE": 5.4}, "factor_at_1_GPa_of_pressure": {"PBEsol": 0.73, "r²SCAN": 0.71, "RPBE": 0.65}, "range_of_the_methods_in_decades": 1.5}}}, "agreement_of_the_methods": "Each of the defect's volumes and slopes has 3 methods. Of the 7 that aren't close to zero, they agree on every sign, and their range is a median 19% of the largest size.", "series_in_PBEsol": {"hydrostatic_pressure": {"volume_change_%": [-1.5, 0.0, 1.5], "pressure_GPa": [2.75, 0.0, -2.5], "lowest_form": {"mean_distance_from_Pt_to_its_12_nearest_Au_Å": [2.849, 2.862, 2.875], "mean_distance_from_an_empty_site_of_Au_to_its_neighbours_Å": [2.812, 2.829, 2.845]}, "saddle": {"mean_distance_from_Pt_to_its_4_nearest_Au_Å": [2.636, 2.649, 2.661], "mean_distance_from_an_empty_site_of_Au_to_its_neighbours_less_any_that_has_left_its_site_Å": [2.856, 2.872, 2.887]}, "barrier_eV": [1.265, 1.216, 1.168]}, "biaxial_strain_on_(1 1 1)_unless_another_is_named": {"strain_%": [-2.0, -1.0, 0.0, 1.0, 2.0], "stress_GPa": [-4.1, -1.83, 0.0, 1.45, 2.59], "volume_change_per_unit_strain": 0.62, "lowest_form": {"mean_distance_from_Pt_to_its_12_nearest_Au_Å": [2.851, 2.856, 2.862, 2.867, 2.872], "mean_distance_from_an_empty_site_of_Au_to_its_neighbours_Å": [2.813, 2.821, 2.829, 2.835, 2.842]}, "saddle": {"plane": ["(1 1 1)", "(1 1 1)", null, "(1 -1 -1)", "(1 -1 -1)"], "mean_distance_from_Pt_to_its_4_nearest_Au_Å": [2.639, 2.643, 2.649, 2.654, 2.659], "mean_distance_from_an_empty_site_of_Au_to_its_neighbours_less_any_that_has_left_its_site_Å": [2.858, 2.865, 2.872, 2.877, 2.881]}, "barrier_eV": [1.224, 1.225, 1.216, 1.19, 1.166]}, "uniaxial_stress_along_[1 0 0]_unless_another_is_named": {"strain_%": [-1.0, 0.0, 1.0], "stress_GPa": [-0.35, 0.0, 0.42], "volume_change_per_unit_strain": 0.07, "lowest_form": {"direction": ["[1 0 0]", null, "[0 1 0]"], "mean_distance_from_Pt_to_its_12_nearest_Au_Å": [2.861, 2.862, 2.862], "mean_distance_from_an_empty_site_of_Au_to_its_neighbours_Å": [2.828, 2.829, 2.829]}, "saddle": {"direction": ["[1 0 0]", null, "[0 0 1]"], "mean_distance_from_Pt_to_its_4_nearest_Au_Å": [2.651, 2.649, 2.655], "mean_distance_from_an_empty_site_of_Au_to_its_neighbours_less_any_that_has_left_its_site_Å": [2.871, 2.872, 2.872]}, "barrier_eV": [1.192, 1.216, 1.153]}}, "run_times": ["PBEsol relaxation and search for lower states of the perfect supercell, in the DFT code (108 atoms): 73 s on 32 vCPUs (AMD EPYC).", "PBEsol relaxation and search for lower states, in the DFT code (107 atoms): 287 s on 32 vCPUs (Intel Xeon).", "PBEsol relaxations and searches for lower states under strain of the perfect supercell, in the DFT code, 6 runs (108 atoms): 198 to 465 s each on 32 vCPUs (AMD EPYC).", "PBEsol relaxations and searches for lower states under strain, in the DFT code, 3 runs (107 atoms): 327 to 2,489 s each on 32 vCPUs (AMD EPYC).", "PBEsol saddle search, in the DFT code (107 atoms): 1,196 s on 32 vCPUs (AMD EPYC).", "PBEsol saddle search and search for lower states, in the DFT code (107 atoms): 159 s on 32 vCPUs (AMD EPYC).", "PBEsol saddle searches and searches for lower states under strain, in the DFT code, 3 runs (107 atoms): 502 to 926 s each on 32 vCPUs (AMD EPYC, Intel Xeon).", "r²SCAN relaxation and search for lower states of the perfect supercell, in the DFT code (108 atoms): 193 s on 32 vCPUs (Intel Xeon).", "r²SCAN relaxation and search for lower states, in the DFT code (107 atoms): 309 s on 32 vCPUs (AMD EPYC).", "r²SCAN saddle search and search for lower states, in the DFT code (107 atoms): 471 s on 32 vCPUs (Intel Xeon).", "RPBE relaxation and search for lower states of the perfect supercell, in the DFT code (108 atoms): 39 s on 32 vCPUs (AMD EPYC).", "RPBE relaxation and search for lower states, in the DFT code (107 atoms): 110 s on 32 vCPUs (AMD EPYC).", "RPBE saddle search and search for lower states, in the DFT code (107 atoms): 246 s on 32 vCPUs (AMD EPYC)."]}